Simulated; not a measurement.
{"material": "amorphous SiO₂/largely crystalline HfO₂ with an oxide layer of W", "family": "dipole layers between amorphous silica and largely crystalline hafnia", "design": {"dopant": "W", "codopant": null, "share": 50}, "added_cations_1e14_per_cm2": {"W": 7.26}, "method": "Learned potentials made this structure. NEP89 quenched the two films, and PET-MAD relaxed them, and then, with every mass set to 25 u, melted the middle of the stack at 5000 K, held it at 3200 K for 4.5 ps, cooled it to 1400 K in 9 ps and then to 100 K, and relaxed it. r²SCAN at 500 eV (PAW, Γ point, dipole correction) then relaxed it for up to 12 steps, towards 0.12 eV/Å. Atoms tagged 0 stayed where the potentials put them, and those tagged 2 moved as one body. The undoped stacks' and crystalline oxides' values were calculated beforehand in the DFT code, with the same PAW files. A threshold shift is the vacuum step of a blank, which is the same stack with a layer of HfO₂, less this stack's.", "check_against_measurements": "This method missed its check: for six elements, differences between mean shifts were 0.32 V off, where 0.25 was allowed and predicting no change gives 0.44. That supports a large change's direction, and not its size. The other quantities are unchecked. No measured shift was compared for W.", "limits": "There is no silicon channel, gate metal or fixed charge, and the layer was put at the interface by hand. The potentials have no explicit long-range electrostatics. PET-MAD's energies favour large dipoles more than r²SCAN's do, so it probably exaggerates differences between layers. The slab's free faces can set its gap. The melt's height is fixed by an assumed volume for each oxide, which the added thickness mostly repeats.", "note": "This is one small glass. Its step scatters from glass to glass by 0.6 to 1.2 V, depending on the layer, so only the mean of many is a prediction. A state's shares are as the DFT code divides it among the atoms, and another division would give other shares.", "zero_of_the_shifts": "The blank only adds HfO₂ to HfO₂, which should shift nothing, yet its vacuum step lies 0.26 ± 0.05 V from that of the stack with no layer, for an unknown cause. So the zero of these shifts is unsure by about that much, and those from the blank were mostly more negative than the measured ones. This layer's mean shift is negative from the blank and positive from the stack with no layer, so the calculation doesn't show which way it moves a threshold.", "threshold_shift_of_all_cells_V": {"mean": -0.239, "standard_error": 0.08, "cells": 127, "mean_from_the_stack_with_no_layer": 0.022}, "r2SCAN": {"vacuum_step_hafnia_less_silica_eV": -1.126, "slab_gap_eV": 2.568, "highest_filled_state_shares": {"O": 0.94, "Si": 0.0, "Hf": 0.05, "W": 0.01}, "lowest_empty_state_shares": {"O": 0.39, "Si": 0.02, "Hf": 0.0, "W": 0.59}, "threshold_shift_V": 0.329, "largest_force_left_eV_per_angstrom": 0.514, "dopants": {"W": {"effective_coordination_number": 4.48, "oxygen_bond_angstrom": 1.833, "share_of_its_oxygens_on_Si": 0.12, "share_of_its_oxygens_on_Hf": 0.41}}, "Si_O_Si_bridges": 46, "oxygens_on_one_Si": 4, "O_O_bonds": 0}, "structure_from_the_learned_potentials": {"cell_angstrom": [10.5, 10.5, 31.0], "elements": "O Si O O Si O O O Si O O O Si Si O O Si O O Si Si Si O O O O O O O Si Si O O Si O Si Si O Si O O O O O O O Si O O Si O Si O Si O Si O O O Si O O O Si O O Si Si O O O O O O Hf O O Hf O Hf O Hf O O Hf O O O O O O Hf O O Hf Hf O O Hf O Hf O O O O O O Hf Hf Hf O Hf O Hf Hf O Hf O O O O Hf O O O Hf Hf O O Hf O O O Hf O O Hf O O O Hf O O O O O O W O W O O O O W O W O O O O O O W W O O O W O W O O O O O", "tags": "11101001111001111000000001101101110011010000100011111010011010010000101122212222121121212211212111112211211111222112112211221221122212111222122111111111111111111111111111111111", "positions_angstrom": [[10.15, 8.259, 12.857], [9.433, 9.572, 12.223], [5.973, 6.187, 9.271], [5.727, 4.44, 7.477], [2.919, 8.136, 11.092], [9.86, 3.636, 6.077], [4.069, 10.345, 7.816], [8.24, 6.444, 13.902], [0.634, 1.614, 12.037], [6.806, 3.853, 9.829], [4.259, 7.932, 10.209], [3.89, 1.062, 5.473], [5.192, 7.603, 6.261], [6.017, 1.068, 10.999], [0.818, 5.066, 10.401], [3.209, 5.74, 9.302], [1.624, 6.141, 9.461], [2.062, 2.992, 5.826], [9.553, 6.292, 6.235], [6.739, 4.906, 8.635], [4.602, 10.347, 6.271], [10.162, 10.208, 6.703], [0.714, 2.523, 8.014], [4.682, 3.587, 5.389], [3.867, 2.398, 7.732], [7.53, 7.851, 10.636], [2.169, 1.39, 12.475], [0.279, 1.008, 5.906], [8.907, 2.3, 9.316], [8.487, 8.641, 9.553], [3.622, 2.554, 6.112], [10.487, 5.688, 12.849], [4.725, 1.282, 11.975], [6.759, 8.732, 11.789], [6.201, 0.14, 6.438], [4.479, 6.776, 9.105], [9.828, 6.902, 13.696], [0.562, 1.448, 10.435], [4.22, 1.172, 8.758], [3.134, 1.06, 9.944], [7.399, 4.626, 5.501], [4.439, 8.884, 5.563], [8.222, 4.952, 7.948], [5.248, 6.187, 5.467], [5.648, 1.424, 9.452], [1.017, 6.368, 7.943], [5.783, 4.693, 5.885], [9.318, 7.638, 8.571], [7.625, 8.41, 15.36], [10.431, 4.554, 11.7], [2.938, 9.628, 11.65], [3.268, 0.716, 11.527], [10.146, 0.471, 12.655], [8.778, 4.847, 6.402], [6.161, 9.975, 10.975], [7.301, 9.563, 6.941], [8.658, 9.953, 6.162], [0.39, 3.166, 12.408], [3.107, 6.298, 15.047], [10.303, 7.266, 7.327], [7.334, 1.92, 11.411], [10.142, 0.188, 8.257], [4.367, 7.405, 7.632], [8.043, 3.054, 10.462], [7.586, 9.566, 8.544], [0.325, 8.695, 6.673], [10.347, 1.604, 9.025], [0.586, 2.57, 6.398], [8.926, 4.187, 11.21], [6.732, 8.081, 6.538], [9.434, 9.501, 10.581], [1.642, 7.596, 10.252], [8.854, 9.407, 23.596], [5.355, 6.684, 23.796], [1.856, 8.158, 25.181], [7.461, 5.333, 18.752], [3.597, 1.763, 25.605], [0.101, 0.322, 24.075], [5.348, 4.155, 23.599], [0.102, 5.571, 24.082], [9.893, 4.681, 19.663], [5.357, 8.158, 25.186], [1.809, 2.627, 19.89], [6.115, 9.953, 16.741], [7.103, 0.32, 24.082], [3.78, 8.023, 21.636], [7.1, 1.76, 25.61], [7.212, 2.769, 21.48], [0.105, 9.454, 25.548], [1.853, 6.684, 23.793], [5.905, 7.297, 16.875], [8.998, 3.832, 21.412], [1.851, 1.434, 23.789], [1.91, 5.228, 19.949], [8.849, 2.907, 25.186], [1.945, 9.085, 21.498], [3.705, 0.081, 21.753], [7.025, 0.084, 21.868], [7.217, 1.222, 19.973], [3.43, 5.352, 21.994], [1.849, 2.906, 25.183], [7.108, 9.454, 25.559], [3.992, 3.899, 16.322], [0.284, 1.501, 18.271], [3.604, 7.014, 25.605], [8.19, 8.43, 17.857], [5.256, 5.094, 20.223], [5.377, 3.627, 21.553], [0.021, 1.118, 20.271], [3.576, 6.435, 20.246], [0.101, 1.759, 25.606], [3.602, 5.571, 24.08], [8.854, 6.685, 23.794], [5.42, 9.265, 21.412], [1.78, 3.98, 21.528], [8.852, 1.437, 23.793], [0.264, 6.557, 20.198], [6.541, 2.759, 18.32], [3.607, 9.456, 25.557], [0.106, 7.012, 25.61], [8.813, 7.256, 20.246], [8.872, 8.961, 21.545], [5.36, 9.405, 23.6], [5.353, 1.433, 23.796], [7.275, 5.245, 21.916], [8.856, 8.158, 25.183], [7.102, 5.57, 24.084], [0.1, 5.316, 21.968], [0.187, 7.989, 21.701], [3.602, 0.32, 24.079], [7.092, 4.202, 25.56], [1.859, 9.405, 23.596], [1.964, 7.726, 19.978], [5.349, 2.908, 25.185], [6.965, 8.012, 21.741], [0.113, 2.668, 21.759], [6.949, 6.457, 20.381], [8.843, 4.157, 23.602], [7.106, 7.01, 25.611], [1.849, 4.155, 23.599], [0.185, 3.397, 18.258], [0.094, 4.202, 25.556], [3.598, 4.205, 25.557], [8.952, 2.423, 19.846], [7.893, 9.417, 12.742], [6.602, 4.711, 16.064], [3.777, 8.965, 17.783], [7.096, 6.691, 15.42], [7.986, 0.934, 15.201], [5.441, 8.772, 17.976], [8.908, 10.331, 20.11], [9.048, 3.489, 17.079], [3.546, 6.046, 18.037], [3.026, 7.183, 12.436], [8.0, 10.311, 16.478], [5.95, 9.984, 19.457], [7.403, 4.06, 17.522], [5.373, 7.61, 19.622], [5.591, 7.993, 12.632], [5.222, 1.829, 20.464], [3.721, 1.309, 18.548], [8.008, 0.775, 17.934], [1.89, 0.075, 20.102], [3.302, 1.424, 20.187], [2.97, 5.223, 16.583], [4.031, 8.834, 14.676], [9.814, 9.571, 16.349], [0.195, 7.21, 18.101], [9.577, 7.789, 16.883], [3.464, 2.805, 21.675], [4.213, 7.377, 13.849], [0.141, 10.441, 21.992], [5.59, 6.23, 14.403], [1.361, 4.461, 16.962], [8.498, 6.188, 16.555], [10.39, 7.17, 15.207]]}, "structure_after_r2SCAN": {"cell_angstrom": [10.5, 10.5, 31.0], "elements": "O Si O O Si O O O Si O O O Si Si O O Si O O Si Si Si O O O O O O O Si Si O O Si O Si Si O Si O O O O O O O Si O O Si O Si O Si O Si O O O Si O O O Si O O Si Si O O O O O O Hf O O Hf O Hf O Hf O O Hf O O O O O O Hf O O Hf Hf O O Hf O Hf O O O O O O Hf Hf Hf O Hf O Hf Hf O Hf O O O O Hf O O O Hf Hf O O Hf O O O Hf O O Hf O O O Hf O O O O O O W O W O O O O W O W O O O O O O W W O O O W O W O O O O O", "tags": "11101001111001111000000001101101110011010000100011111010011010010000101122212222121121212211212111112211211111222112112211221221122212111222122111111111111111111111111111111111", "positions_angstrom": [[10.542, 8.334, 12.757], [9.595, 9.53, 12.197], [5.981, 6.195, 9.253], [5.727, 4.44, 7.477], [2.974, 8.028, 11.208], [9.86, 3.636, 6.077], [4.069, 10.345, 7.816], [8.856, 6.477, 13.793], [0.693, 1.594, 12.004], [6.84, 3.887, 9.852], [4.268, 7.891, 10.242], [3.89, 1.062, 5.473], [5.192, 7.603, 6.261], [6.077, 1.075, 11.005], [0.865, 4.898, 10.223], [3.247, 5.7, 9.249], [1.665, 6.078, 9.432], [2.062, 2.992, 5.826], [9.553, 6.292, 6.235], [6.739, 4.906, 8.635], [4.602, 10.347, 6.271], [10.162, 10.208, 6.703], [0.714, 2.523, 8.014], [4.682, 3.587, 5.389], [3.867, 2.398, 7.732], [7.587, 7.817, 10.614], [2.217, 1.349, 12.456], [0.279, 1.008, 5.906], [8.926, 2.312, 9.367], [8.508, 8.649, 9.542], [3.622, 2.554, 6.112], [10.934, 5.717, 12.632], [4.77, 1.166, 11.976], [6.918, 8.719, 11.799], [6.201, 0.14, 6.438], [4.479, 6.776, 9.105], [10.437, 6.933, 13.576], [0.611, 1.42, 10.405], [4.22, 1.172, 8.758], [3.158, 1.02, 9.955], [7.399, 4.626, 5.501], [4.439, 8.884, 5.563], [8.222, 4.952, 7.948], [5.248, 6.187, 5.467], [5.655, 1.404, 9.462], [1.017, 6.368, 7.943], [5.783, 4.693, 5.885], [9.318, 7.638, 8.571], [8.636, 8.328, 15.513], [10.564, 4.524, 11.608], [2.933, 9.559, 11.662], [3.303, 0.633, 11.526], [10.19, 0.48, 12.622], [8.778, 4.847, 6.402], [6.424, 10.022, 11.017], [7.301, 9.563, 6.941], [8.658, 9.953, 6.162], [0.457, 3.144, 12.361], [3.799, 6.14, 15.183], [10.303, 7.266, 7.327], [7.331, 2.006, 11.451], [10.142, 0.188, 8.257], [4.367, 7.405, 7.632], [8.081, 3.108, 10.503], [7.586, 9.566, 8.544], [0.325, 8.695, 6.673], [10.347, 1.604, 9.025], [0.586, 2.57, 6.398], [8.998, 4.233, 11.235], [6.732, 8.081, 6.538], [9.483, 9.486, 10.559], [1.698, 7.434, 10.385], [10.382, 8.903, 23.632], [6.883, 6.18, 23.831], [3.383, 7.654, 25.217], [8.719, 4.912, 18.592], [5.124, 1.259, 25.641], [1.629, -0.182, 24.111], [6.876, 3.651, 23.635], [1.629, 5.067, 24.118], [11.186, 4.295, 19.668], [6.885, 7.654, 25.222], [3.405, 2.06, 20.021], [7.197, 9.728, 16.954], [8.63, -0.184, 24.118], [5.184, 7.502, 21.703], [8.628, 1.256, 25.646], [8.732, 2.257, 21.666], [1.633, 8.95, 25.584], [3.38, 6.18, 23.829], [7.024, 7.046, 17.062], [10.476, 3.384, 21.466], [3.379, 0.93, 23.825], [3.354, 4.732, 20.034], [10.377, 2.403, 25.222], [3.378, 8.594, 21.514], [5.262, -0.4, 21.784], [8.575, -0.461, 21.956], [8.719, 0.698, 20.23], [4.973, 4.837, 22.022], [3.377, 2.402, 25.218], [8.636, 8.95, 25.594], [4.862, 3.615, 16.019], [1.679, 1.21, 18.279], [5.132, 6.51, 25.641], [9.285, 8.062, 18.015], [6.73, 4.659, 20.231], [6.896, 3.208, 21.578], [1.584, 0.693, 20.251], [5.016, 5.931, 20.274], [1.629, 1.255, 25.642], [5.13, 5.067, 24.116], [10.382, 6.181, 23.83], [6.866, 8.658, 21.532], [3.313, 3.455, 21.57], [10.379, 0.933, 23.829], [1.701, 6.082, 20.179], [7.34, 2.761, 17.615], [5.135, 8.952, 25.593], [1.634, 6.508, 25.645], [10.284, 6.83, 20.238], [10.362, 8.493, 21.568], [6.888, 8.901, 23.636], [6.88, 0.929, 23.832], [8.78, 4.77, 21.877], [10.384, 7.654, 25.219], [8.63, 5.066, 24.119], [1.596, 4.816, 21.979], [1.654, 7.484, 21.724], [5.13, -0.184, 24.115], [8.62, 3.698, 25.596], [3.386, 8.901, 23.632], [3.389, 7.236, 19.965], [6.877, 2.404, 25.221], [8.47, 7.492, 21.77], [1.594, 2.19, 21.726], [8.438, 5.999, 20.328], [10.371, 3.653, 23.638], [8.634, 6.506, 25.647], [3.377, 3.651, 23.635], [0.955, 2.96, 18.141], [1.622, 3.698, 25.592], [5.126, 3.701, 25.593], [10.348, 2.006, 19.843], [8.103, 9.235, 12.794], [7.509, 4.753, 15.658], [4.994, 8.603, 18.144], [7.866, 6.652, 15.37], [9.012, 0.752, 15.348], [6.678, 8.493, 18.194], [10.446, 9.886, 20.135], [9.992, 3.128, 16.772], [4.815, 5.55, 18.008], [3.227, 7.149, 12.588], [9.076, 10.099, 16.587], [7.305, 9.574, 19.692], [8.41, 3.981, 17.098], [6.793, 7.172, 19.739], [5.688, 8.038, 12.576], [6.795, 1.521, 20.357], [5.208, 0.782, 18.584], [9.098, 0.542, 18.095], [3.406, -0.422, 20.131], [4.867, 0.926, 20.236], [3.93, 4.892, 16.627], [4.132, 8.859, 14.693], [10.822, 9.328, 16.468], [1.288, 6.809, 17.968], [10.563, 7.474, 16.882], [5.047, 2.305, 21.761], [4.502, 7.41, 13.94], [1.662, 9.96, 22.003], [6.224, 6.812, 14.585], [2.373, 4.141, 17.181], [9.449, 6.005, 16.408], [11.19, 7.109, 15.003]]}, "run_times": ["melt and quench of 2 cells with the learned potential PET-MAD, 64 runs (176 atoms): 2,266 to 5,828 s each on 4 vCPUs (AMD EPYC, Intel Xeon).", "r²SCAN relaxation, 126 runs (176 atoms): 113 to 816 s each on 16 vCPUs (AMD EPYC, Intel Xeon).", "HSE06 single point, 4 runs (176 atoms): 574 to 992 s each on 16 vCPUs (AMD EPYC, Intel Xeon).", "r²SCAN relaxation (176 atoms): 554 s on 16 vCPUs (AMD EPYC)."]}